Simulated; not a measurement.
{"formula": "Ti2NiP2", "space_group": "P6_3/mmc", "property": "optical response and colour of a metal", "method": {"name": "r²SCAN", "program": "dft", "known_error": "In our tests on 21 metals, its reflectance near 633 nm missed the measured one by 4 percentage points in the median, but by 19 to 28 in copper, TiN and AuAl₂, and in an earlier test by 38 in VN."}, "notes": ["The spectrum is that of independent particles, without local fields or spin–orbit coupling. The free electrons' damping isn't calculated, but taken as 0.1 eV. The transitions between bands are smeared by 0.1 eV, and their lifetimes, which would smooth peaks and dips, are left out.", "A reflectance is a flat surface's at normal incidence, and the colour is that of its mirror reflection in daylight. They and ε are means over polarisations. The film is free-standing and has that mean ε, and the sunlight is AM1.5G. The sphere is far smaller than the wavelength, and a value for a range is a mean over photon energy. The dip is the lowest clear local minimum from 390 to 750 nm, and its place is only rough.", "The lowest plasmon is taken as the first energy at which ε₁ rises through zero with an ε₂ under 2, or under 5 if that zero is sharp. The strongest peak of energy loss can lie far higher. Over 8 eV ε₁ often grazes zero, so the plasmon can be many eV wide, and another zero could have counted. Its energy hasn't been tested against measurement."], "values": {"unscreened_plasma_energy_of_free_electrons_eV": 2.23, "polarisation_of_plasmon_and_onset": "none, as they are those of the mean ε", "lowest_plasmon_eV": 19.87, "interband_onset_eV": null, "reflectance_percent": {"450 nm": 50, "550 nm": 46, "633 nm": 49, "650 nm": 51}, "permittivity_at_633_nm": {"ε1": 1.0, "ε2": 16}, "dip_in_reflectance": {"wavelength_nm": 540, "reflectance_percent": 46}, "interband_ε2": {"0.5 eV": 60, "0.75 eV": 49, "1 eV": 40, "1.25 eV": 33, "1.5 eV": 27, "2 eV": 15, "3 eV": 14, "5 eV": 10}, "colour_CIELAB": {"L*": 74, "a*": 3, "b*": -2, "C*": 4}, "sunlight_absorbed_by_an_opaque_piece_percent": 45, "daylight_through_a_10_nm_film_percent": 28, "width_of_hyperbolic_range_eV": 0.0, "absorption_of_a_small_sphere_in_water_um2_per_um3": {"400 to 700 nm": 15, "700 to 1350 nm": 4.8}, "mean_interband_ε2_from_800_to_2500_nm": 41}, "structure": {"cell": {"a": 3.66, "c": 11.979}, "sites": [["Ti", "4f", "1/3", "2/3", 0.6072], ["Ni", "2b", 0, 0, 0.25], ["P", "2a", 0, 0, 0], ["P", "2c", "1/3", "2/3", 0.25]], "relaxed_in": "r²SCAN", "starting_structure": "a calculated one from the Alexandria database"}, "ground_state": {"method": "r²SCAN", "program": "dft", "energy_above_hull_meV_per_atom": 52, "magnetic_order": "none"}, "notes_on_the_results": {"notes": ["The mean ε₁ first rises through zero at 0.26 eV, but with an ε₂ of 99 that is too damped to count as a plasmon. The lowest zero that is sharp, or has little loss, is the plasmon at 19.87 eV.", "Up to 8 eV, the mean ε₂ of the transitions between bands has a local peak of 12 at 4.9 eV. It is already over 1 at 0.3 eV, the lowest energy that is looked at, so no onset is given. A clear window, in which it stays under 1 just above the plasmon, is looked for only where the plasmon lies under 5 eV.", "At 633 nm, by axis, ε is 2.7 + 16i across c and −2.5 + 15i along c. Depending on the polarisation, it reflects 47% across c and 53% along c, a contrast of 6 points.", "Between 0.5 and 5 eV, a small sphere of it in water absorbs with its most prominent peak at 4.52 eV, where its cross-section for each volume is 43 μm² per μm³ and ε is 1.6 + 7.9i for the polarisation that absorbs most. The sphere's plasmon needs ε₁ near −3.5 and a small ε₂.", "From 5.55 eV to 6.68 eV, ε₁ is negative for one polarisation and positive for another, and that is the widest of several such stretches. But to count as hyperbolic it has to be larger in size than ε₂ in both, and no such range is 0.05 eV wide. Within that stretch it comes nearest at 6.48 eV, where ε is 1.5 + 8.1i across c and −1.0 + 5.4i along c."]}, "run_times": {"this_property": ["r²SCAN single point with independent-particle optics (10 atoms, 576 k-points, 127 bands, k·p interpolation between the k-points): 79 s on 4 vCPUs (AMD EPYC)."]}}